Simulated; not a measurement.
{"formula": "MgCO3", "space_group": "R-3c", "property": "point defect", "of": {"defect": "interstitial Mg"}, "method": {"name": "HSE06 supercell at one k-point, with the atoms held where r²SCAN left them after a search in PBEsol, and corrected for its size", "program": "VASP 6.6.1, with our DFT code for the band gap and the permittivities, and pydefect 0.10.1 for the correction", "known_error": "This sort of defect wasn't checked systematically, but donors' levels deeper than 0.1 eV were 0.3 eV from measured ones on average, and anion vacancies' 0.5 eV."}, "notes": ["Charges from +2 to −2 were calculated, in a supercell of 110 atoms whose images lie 10.3 Å apart. There, at one mean-value k-point, away from Γ, VASP relaxed eleven defect structures with PBEsol, and then, with r²SCAN, the best at each charge that the defect held. A relaxation stops, often at its first step in the second functional, once it is predicted to gain under 4 meV more in the first or 8 meV in the second, and that gain is counted. One that runs out of steps may have up to 50 meV left. The size correction (after Kumagai and Oba) uses a static permittivity of 5.5 to 7.1 by axis.", "Only its likeliest places were calculated, so a lower one may have been missed.", "The remaining notes are on the crystal's structure and ground state.", "The gap in r²SCAN is typically 20 to 30% too narrow, by our tests."], "caution": "Some of these results are doubtful; see the notes after them.", "structure": {"cell": {"a": 4.636, "c": 14.949}, "sites": [["Mg", "6b", 0, 0, 0], ["C", "6a", 0, 0, 0.25], ["O", "18e", 0.277, 0, 0.25]], "relaxed_in": "r²SCAN", "starting_structure": "a measured one from the Crystallography Open Database"}, "values": {"stable_charges": null, "transition_levels": null}, "ground_state": {"method": "r²SCAN", "program": "our DFT code", "energy_above_hull_meV_per_atom": 0, "magnetic_order": "none"}, "notes_on_the_results": {"notes": ["VASP then ran HSE06 on four of the defect's structures and on the perfect cell, with the atoms held. Those are the states that were stable in r²SCAN or might become so, and the hybrid hasn't tested any other charge. The valence-band top is the perfect cell's highest level, moved by r²SCAN's step from its k-point to the true top, and the gap of 7.2 eV is HSE06's by our DFT code.", "Its levels in HSE06 aren't settled, since not every run finished soundly.", "Counting from the valence-band top, the study from r²SCAN's energies, in the same gap, has (+2/+1) at 3.26 eV; (+1/0) at 4.80 eV; (0/−1) at 6.77 eV. Not all of that study's levels are settled.", "These further numbers aren't settled. By HSE06's own states, at +2, +1 and 0, (+2/+1) lies 3.45 eV above the valence-band top, and (+1/0) lies 2.31 eV below the conduction-band bottom.", "The remaining notes are on the crystal's structure and ground state.", "Learned potentials relaxed some other structures of this formula and put them higher, and DFT didn't calculate them, so one may still be lower."]}, "run_times": {"this_property": ["Our DFT code, r²SCAN single point (10 atoms, 100 k-points): 6 s on 4 vCPUs (AMD EPYC).", "Our DFT code, HSE06 single point with band energies (10 atoms, 4×4×4 k-mesh, bands at 4 k-points): 15 s on 16 vCPUs (AMD EPYC).", "Our DFT code, r²SCAN single point with band energies (10 atoms, 200 k-points, bands at 4 k-points): 4 s on 4 vCPUs (AMD EPYC).", "Our DFT code, r²SCAN DFPT Γ-point phonons, permittivity and Born charges with their ground state (10 atoms, 100 k-points, further k-points of its own for the field's response): 9 s on 16 vCPUs (AMD EPYC).", "pydefect, finite-size charge corrections, 15 runs: 2 to 3 s each on 4 vCPUs (AMD EPYC), summing to 43 s.", "Its runs, timed or not, include those on the perfect crystal, and the semilocal search for the defect's structures."]}}